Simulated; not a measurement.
{"formula": "Y2RhGe", "space_group": "P2_1/m", "property": "relaxed structure and formation energy", "method": {"name": "r²SCAN", "program": "dft", "known_error": "On alloys and other crystals with few anions or none in our tests, it missed measured formation enthalpies by 0.05 eV per atom and volumes by 1.5% on average. Its competing phases and elements may have used any of our builds. Put on one zero, their energies agreed within 0.13 meV per atom in nine of ten, but about one magnetic run in fifty ended in another state."}, "notes": ["A learned potential took the relaxation's first steps, and DFT finished it. No distortion of lower symmetry was looked for, except any that an order of spins or orbitals brings, so the crystal may be unstable against one.", "The hull is built from a list of measured and predicted phases of these elements, in the same method. Most of those were relaxed by a learned potential and then loosely by DFT, which in a few left the potential's cell as it was.", "In our tests the cohesive energies of 22 transition metals missed by 0.4 eV per atom on average, and a compound carries its elements' errors in proportion.", "The states at the Fermi level are averaged over about 0.1 eV.", "A label such as Y1 counts that element's sites, in the structure's order.", "The formation energy is relative to hcp Y (ferromagnetic in r²SCAN, unlike the real metal; the moments lower that metal by about 40 meV per Y atom), fcc Rh and diamond Ge.", "Our list of phases has no other structure of this formula, so none was compared."], "structure": {"cell": {"a": 5.786, "b": 4.182, "c": 7.932, "beta": 111.43}, "sites": [["Y", "2e", 0.187, 0.25, 0.4131], ["Y", "2e", 0.7229, 0.25, 0.9418], ["Rh", "2e", 0.1455, 0.25, 0.7865], ["Ge", "2e", 0.6281, 0.25, 0.295]], "relaxed_in": "r²SCAN", "before_relaxation": {"source": "a calculated one from the Alexandria database", "space_group": "P2_1/m", "cell": {"a": 5.776, "b": 4.21, "c": 7.938, "beta": 110.75}, "sites": [["Y", "2e", 0.1886, 0.25, 0.4137], ["Y", "2e", 0.7233, 0.25, 0.939], ["Rh", "2e", 0.1463, 0.25, 0.7873], ["Ge", "2e", 0.6284, 0.25, 0.2953]]}}, "values": {"formation_energy_eV_per_atom": -0.92, "energy_above_hull_meV_per_atom": 49, "cohesive_energy_eV_per_atom": 5.31, "band_gap_eV": 0.0, "states_at_fermi_level_per_eV_per_atom": 0.63, "unenhanced_sommerfeld_coefficient_mJ_per_K2_per_mol_of_atoms": 1.48, "density_g_per_cm3": 6.57, "volume_Å3_per_atom": 22.33, "magnetic_order": "none", "dimensions_of_bonding": 3, "is_polar": false, "nearest_neighbours_Å": {"Rh–Ge": 2.67, "Y–Rh": 2.89}, "neighbours": {"Y1": "3 Rh (2 at 2.89 and 1 at 3.06 Å), 4 Ge (2 at 3.01 and 2 at 3.02 Å) and 5 Y (2 at 3.62, 2 at 3.69 and 1 at 3.72 Å)", "Y2": "4 Rh (2 at 2.90 and 2 at 3.11 Å), 3 Ge at 3.04 Å and 7 Y (2 at 3.65, 4 at 3.69 and 1 at 3.72 Å)", "Rh": "2 Ge at 2.67 Å and 7 Y at 2.89 to 3.11 Å", "Ge": "2 Rh at 2.67 Å (103° apart) and 7 Y (2 at 3.01, 2 at 3.02 and 3 at 3.04 Å)"}, "lowest_mixture_of_other_formulas": [{"formula": "Y4Ge3", "space_group": "I-43d", "share_of_atoms": 0.438, "formation_energy_eV_per_atom": -1.013, "structure_is_by_analogy": true}, {"formula": "YRh", "space_group": "Pm-3m", "share_of_atoms": 0.333, "formation_energy_eV_per_atom": -0.874, "structure_is_from": "the Materials Project"}, {"formula": "Y4Rh4Ge3", "space_group": "C2/c", "share_of_atoms": 0.229, "formation_energy_eV_per_atom": -1.022, "structure_is_by_analogy": true}], "energy_above_that_mixture_meV_per_atom": 49}, "notes_on_the_results": {"notes": ["The relaxed crystal is itself among the listed phases, one from Alexandria.", "No lower state came from starting with parallel or opposed spins."]}, "run_times": {"relaxation_and_ground_state": ["The learned potential PET-MAD, first guess at the structure, which DFT may not use (8 atoms): 16 s on 4 vCPUs (AMD EPYC).", "r²SCAN single point, 9 runs (8 atoms): from 12 s (168 k-points, light settings) to 38 s (200 k-points, spin-polarised, light settings) on 4 vCPUs (AMD EPYC), summing to 2.9 min.", "r²SCAN single point, 5 runs: from 11 s (8 atoms, 528 k-points) to 31 s (16 atoms, 105 k-points, spin-polarised, light settings) on 16 vCPUs (AMD EPYC), summing to 88 s.", "r²SCAN relaxation (8 atoms, 240 k-points, 7 steps): 13 s on 16 vCPUs (AMD EPYC).", "r²SCAN single point with band energies (8 atoms, 270 k-points, bands at 356 k-points): 13 s on 16 vCPUs (AMD EPYC).", "Together these used 43 vCPU-minutes."]}}